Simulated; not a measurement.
{"formula": "Ce8Sb2S15", "space_group": "I4_1cd", "property": "a calculation that gave no result", "of": "relaxed structure and ground state", "method": {"name": "BEEF-vdW", "program": "VASP 6.6.1", "in_general": "The crystal is relaxed with density functional theory in VASP, a plane-wave PAW code, using BEEF-vdW, a nonlocal van der Waals functional that was trained on molecules, solids and surfaces, with spin. DFT starts from a learned potential's guess (PET-MAD or PET-OMat) where that lies near the starting structure, and from the starting structure too where the guess goes far. A few collinear magnetic orders are tried wherever a moment survives, and the relaxation keeps the starting symmetry unless such an order lowers it. All this is at 0 K, for perfectly ordered crystals, without zero-point energy, spin–orbit coupling or a Hubbard U. VASP gives the energies, forces and stresses, and our own optimiser moves the atoms and the cell, with the stress corrected for the finite cutoff."}, "notes": ["Its times may leave out other runs that it had begun."], "structure": {"relaxed_in": null, "starting_structure": "a measured one from the Crystallography Open Database", "before_relaxation": {"space_group": "I4_1cd", "cell": {"a": 15.787, "c": 19.799}, "sites": [["Ce", "16b", 0.0189, 0.1498, 0], ["Ce", "16b", 0.0196, 0.3455, 0.8804], ["Ce", "16b", 0.1383, 0.2067, 0.248], ["Ce", "16b", 0.1424, 0.3506, 0.0671], ["Sb", "16b", 0.1028, 0.2844, 0.6651], ["S", "8a", 0, 0, 0.0689], ["S", "16b", 0.0235, 0.1714, 0.3612], ["S", "16b", 0.0267, 0.3267, 0.5164], ["S", "16b", 0.0367, 0.3487, 0.1914], ["S", "16b", 0.038, 0.1475, 0.6945], ["S", "16b", 0.1569, 0.1666, 0.1011], ["S", "16b", 0.1589, 0.2464, 0.9411], ["S", "16b", 0.1606, 0.3267, 0.7778]]}}, "notes_on_the_results": {"notes": ["It was stopped before it finished."]}, "run_times": {"this_calculation": ["The learned potential PET-MAD, first guess at the structure, which DFT may not use (100 atoms): 19 s on 4 vCPUs (AMD EPYC).", "VASP, BEEF-vdW single point, unfinished (100 atoms, 4 k-points, spin-polarised, light settings): 10 h on 32 vCPUs (AMD EPYC).", "Together these used 320 vCPU-hours."]}}